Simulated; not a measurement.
{"formula": "Sc2AgSi3", "space_group": "Fmmm", "property": "relaxed structure and formation energy", "method": {"name": "r²SCAN", "program": "dft", "known_error": "On alloys and other crystals with few anions or none in our tests, it missed measured formation enthalpies by 0.05 eV per atom and volumes by 1.5% on average. Its competing phases and elements may have used any of our builds. Put on one zero, their energies agreed within 0.13 meV per atom in nine of ten, but about one magnetic run in fifty ended in another state."}, "notes": ["A learned potential took the relaxation's first steps, and DFT finished it. No distortion of lower symmetry was looked for, except any that an order of spins or orbitals brings, so the crystal may be unstable against one.", "The hull is built from a list of measured and predicted phases of these elements, in the same method. Most of those were relaxed by a learned potential and then loosely by DFT, which in a few left the potential's cell as it was.", "In our tests the cohesive energies of 22 transition metals missed by 0.4 eV per atom on average, and a compound carries its elements' errors in proportion.", "The states at the Fermi level are averaged over about 0.1 eV.", "A label such as Sc1 counts that element's sites, in the structure's order.", "The formation energy is relative to hcp Sc (ferromagnetic in r²SCAN, unlike the real metal; the moments lower that metal by about 40 meV per Sc atom), fcc Ag and diamond Si.", "Our list of phases has no other structure of this formula, so none was compared."], "structure": {"cell": {"a": 7.486, "b": 8.08, "c": 13.986}, "sites": [["Sc", "8f", 0.25, 0.25, 0.25], ["Sc", "8g", 0.2406, 0, 0], ["Ag", "8i", 0, 0, 0.334], ["Si", "8i", 0, 0, 0.1638], ["Si", "16m", 0, 0.2464, 0.0818]], "relaxed_in": "r²SCAN", "before_relaxation": {"source": "a calculated one from the Alexandria database", "space_group": "Fmmm", "cell": {"a": 7.385, "b": 8.161, "c": 14.096}, "sites": [["Sc", "8f", 0.25, 0.25, 0.25], ["Sc", "8g", 0.241, 0, 0], ["Ag", "8i", 0, 0, 0.3342], ["Si", "8i", 0, 0, 0.1634], ["Si", "16m", 0, 0.2456, 0.0817]]}}, "values": {"formation_energy_eV_per_atom": -0.483, "energy_above_hull_meV_per_atom": 96, "cohesive_energy_eV_per_atom": 4.64, "band_gap_eV": 0.0, "states_at_fermi_level_per_eV_per_atom": 0.31, "unenhanced_sommerfeld_coefficient_mJ_per_K2_per_mol_of_atoms": 0.72, "density_g_per_cm3": 4.43, "volume_Å3_per_atom": 17.62, "magnetic_order": "none", "dimensions_of_bonding": 3, "is_polar": false, "nearest_neighbours_Å": {"Si–Si": 2.29, "Ag–Si": 2.36, "Sc–Si": 2.91, "Sc–Ag": 2.99}, "neighbours": {"Sc1": "4 Ag at 2.99 Å and 8 Si at 3.01 Å", "Sc2": "10 Si (2 at 2.91, 4 at 2.92 and 4 at 3.05 Å), 2 Ag at 3.03 Å and 1 Sc at 3.60 Å", "Ag": "3 Si (2 at 2.36 and 1 at 2.38 Å) and 6 Sc (4 at 2.99 and 2 at 3.03 Å)", "Si1": "2 Si at 2.30 Å, 1 Ag at 2.38 Å and 6 Sc (2 at 2.91 and 4 at 3.01 Å)", "Si2": "2 Si at 2.29 and 2.30 Å, 1 Ag at 2.36 Å and 6 Sc (2 at 2.92, 2 at 3.01 and 2 at 3.05 Å)"}, "lowest_mixture_of_other_formulas": [{"formula": "ScSi", "space_group": "Cmcm", "share_of_atoms": 0.667, "formation_energy_eV_per_atom": -0.87, "structure_is_from": "the Materials Project"}, {"formula": "Ag", "share_of_atoms": 0.167}, {"formula": "Si", "share_of_atoms": 0.167}], "energy_above_that_mixture_meV_per_atom": 96}, "notes_on_the_results": {"notes": ["No lower state came from starting with parallel spins."]}, "run_times": {"relaxation_and_ground_state": ["The learned potential PET-MAD, first guess at the structure, which DFT may not use (12 atoms): 14 s on 4 vCPUs (AMD EPYC).", "r²SCAN single point, 4 runs (12 atoms): from 15 s (45 k-points, spin-polarised) to 38 s (189 k-points, spin-polarised, light settings) on 4 vCPUs (Intel Xeon), summing to 1.8 min.", "r²SCAN single point (12 atoms, 432 k-points): 6 s on 16 vCPUs (AMD EPYC).", "r²SCAN relaxation (12 atoms, 192 k-points, 5 steps): 19 s on 16 vCPUs (Intel Xeon).", "r²SCAN single point with band energies, 2 runs (12 atoms, 243 k-points): 6 s (bands at 193 k-points) and 26 s (bands at 623 k-points) on 16 vCPUs.", "r²SCAN single point with band energies, 2 runs (12 atoms, 243 k-points): 21 s (bands at 10 k-points) and 25 s (bands at 35 k-points) on 4 vCPUs (Intel Xeon).", "Together these used 26 vCPU-minutes."]}}